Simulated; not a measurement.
{"series": "Core levels after adsorption of Si(OEt)4 on amorphous SiO₂", "what_changes": "how the surface is ended", "about": "These values are gathered from the members' own records, and the series may have further members that aren't given here. A pair of members is compared in the methods that have both. The methods disagree on it if two put it in opposite orders, each by more than any stated margin, and it's otherwise too close to tell if one is within that margin. Signs are counted likewise. A percentage is null where the mean size is within the margin. Agreement between methods doesn't show that they're right.", "quantities": [{"quantity": "Si 2p3/2 binding energy from the clean face's vacuum level, in eV", "methods_and_checks": ["Plane-wave PAW DFT in VASP 6.6.1, as the difference of total energies with and without a core hole, corrected on a surface for the hole's periodic images. Each functional takes the same structure, which r²SCAN+rVV10 in our DFT code relaxed, mostly from a learned potential's proposal. Each element's binding energies are tied to one measured line, so the functionals' agreement on their size shows little, and it's their changes between members that test them. The runs have a frozen core, and on our test molecules r²SCAN's 2p shifts of Al, Si, P and S were on average 6 to 7% larger than all-electron PySCF's, by up to 0.6 eV, and some metals' were off by as large a share or more. A small shift whose initial- and final-state parts nearly cancel can be off by a larger one. A member with unlike atoms of an element gives the sort that its note names. Unless the quantity names an element, that atom can be of another element from one member to the next, as the one that binds comes first. Outside metals each face has its own zero, its vacuum level, so a change of binding energy between faces includes that of their potentials, and spectra wouldn't show it as it stands. Members can differ in their site and coverage, and their own records have the known errors."], "members": [{"member": "amorphous SiO₂ with 4.1 Si–CH₃ per nm²", "note": "2p3/2 of Si in Si(OEt)4 (which has no bond to the surface), bonded to 4 O; its sort is unchecked against measurements", "r²SCAN": 106.88, "HSE06": 106.92, "PBEsol": 106.69}, {"member": "amorphous SiO₂ with 4.1 OH per nm²", "note": "2p3/2 of Si in Si(OEt)4 (which has no bond to the surface), bonded to 4 O; its sort is unchecked against measurements", "r²SCAN": 108.0, "HSE06": 108.04, "PBEsol": 107.81}, {"member": "dried amorphous SiO₂, with strained, exposed Si and 1.4 free OH per nm²", "note": "2p3/2 of Si in Si(OEt)4, bonded to 4 O; its sort is unchecked against measurements", "r²SCAN": 109.01, "HSE06": 109.08, "PBEsol": 108.79}], "agreement": {"margin": 0.1, "all methods": {"on_each_member's_sign": {"agree": 3, "disagree": 0}, "on_each_pair's_order": {"agree": 3, "disagree": 0}}, "HSE06 against r²SCAN": {"on_each_member's_sign": {"agree": 3, "disagree": 0}, "on_each_pair's_order": {"agree": 3, "disagree": 0}, "mean_difference": 0.05, "mean_absolute_difference_as_percent_of_the_mean_size": 0.0, "mean_absolute_difference_in_changes_between_members_as_percent_of_their_mean_size": 1.4}, "PBEsol against r²SCAN": {"on_each_member's_sign": {"agree": 3, "disagree": 0}, "on_each_pair's_order": {"agree": 3, "disagree": 0}, "mean_difference": -0.2, "mean_absolute_difference_as_percent_of_the_mean_size": 0.2, "mean_absolute_difference_in_changes_between_members_as_percent_of_their_mean_size": 1.4}}}, {"quantity": "shift from free Si(OEt)4's Si bonded to 4 O, in eV", "methods_and_checks": ["Plane-wave PAW DFT in VASP 6.6.1, as the difference of total energies with and without a core hole, corrected on a surface for the hole's periodic images. Each functional takes the same structure, which r²SCAN+rVV10 in our DFT code relaxed, mostly from a learned potential's proposal. Each element's binding energies are tied to one measured line, so the functionals' agreement on their size shows little, and it's their changes between members that test them. The runs have a frozen core, and on our test molecules r²SCAN's 2p shifts of Al, Si, P and S were on average 6 to 7% larger than all-electron PySCF's, by up to 0.6 eV, and some metals' were off by as large a share or more. A small shift whose initial- and final-state parts nearly cancel can be off by a larger one. A member with unlike atoms of an element gives the sort that its note names. Unless the quantity names an element, that atom can be of another element from one member to the next, as the one that binds comes first. Outside metals each face has its own zero, its vacuum level, so a change of binding energy between faces includes that of their potentials, and spectra wouldn't show it as it stands. Members can differ in their site and coverage, and their own records have the known errors."], "members": [{"member": "amorphous SiO₂ with 4.1 Si–CH₃ per nm²", "note": "2p3/2 of Si in Si(OEt)4 (which has no bond to the surface), bonded to 4 O; counted from free Si(OEt)4's Si bonded to 4 O; its sort is unchecked against measurements", "r²SCAN": -0.62, "HSE06": -0.62, "PBEsol": -0.66}, {"member": "amorphous SiO₂ with 4.1 OH per nm²", "note": "2p3/2 of Si in Si(OEt)4 (which has no bond to the surface), bonded to 4 O; counted from free Si(OEt)4's Si bonded to 4 O; its sort is unchecked against measurements", "r²SCAN": 0.49, "HSE06": 0.49, "PBEsol": 0.45}, {"member": "dried amorphous SiO₂, with strained, exposed Si and 1.4 free OH per nm²", "note": "2p3/2 of Si in Si(OEt)4, bonded to 4 O; counted from free Si(OEt)4's Si bonded to 4 O; its sort is unchecked against measurements", "r²SCAN": 1.5, "HSE06": 1.53, "PBEsol": 1.43}], "agreement": {"margin": 0.1, "all methods": {"on_each_member's_sign": {"agree": 3, "disagree": 0}, "on_each_pair's_order": {"agree": 3, "disagree": 0}}, "HSE06 against r²SCAN": {"on_each_member's_sign": {"agree": 3, "disagree": 0}, "on_each_pair's_order": {"agree": 3, "disagree": 0}, "mean_difference": 0.01, "mean_absolute_difference_as_percent_of_the_mean_size": 1.1, "mean_absolute_difference_in_changes_between_members_as_percent_of_their_mean_size": 1.4}, "PBEsol against r²SCAN": {"on_each_member's_sign": {"agree": 3, "disagree": 0}, "on_each_pair's_order": {"agree": 3, "disagree": 0}, "mean_difference": -0.05, "mean_absolute_difference_as_percent_of_the_mean_size": 5.7, "mean_absolute_difference_in_changes_between_members_as_percent_of_their_mean_size": 1.4}}}, {"quantity": "O 1s binding energy from the clean face's vacuum level, in eV", "methods_and_checks": ["Plane-wave PAW DFT in VASP 6.6.1, as the difference of total energies with and without a core hole, corrected on a surface for the hole's periodic images. Each functional takes the same structure, which r²SCAN+rVV10 in our DFT code relaxed, mostly from a learned potential's proposal. Each element's binding energies are tied to one measured line, so the functionals' agreement on their size shows little, and it's their changes between members that test them. The runs have a frozen core, and on our test molecules r²SCAN's 2p shifts of Al, Si, P and S were on average 6 to 7% larger than all-electron PySCF's, by up to 0.6 eV, and some metals' were off by as large a share or more. A small shift whose initial- and final-state parts nearly cancel can be off by a larger one. A member with unlike atoms of an element gives the sort that its note names. Unless the quantity names an element, that atom can be of another element from one member to the next, as the one that binds comes first. Outside metals each face has its own zero, its vacuum level, so a change of binding energy between faces includes that of their potentials, and spectra wouldn't show it as it stands. Members can differ in their site and coverage, and their own records have the known errors."], "members": [{"member": "amorphous SiO₂ with 4.1 Si–CH₃ per nm²", "note": "1s of O in Si(OEt)4 (which has no bond to the surface), bonded to C and Si; its sort is unchecked against measurements", "r²SCAN": 536.76, "HSE06": 536.73, "PBEsol": 536.81}, {"member": "amorphous SiO₂ with 4.1 OH per nm²", "note": "1s of O in Si(OEt)4 (which has no bond to the surface), bonded to C and Si; its sort is unchecked against measurements", "r²SCAN": 537.92, "HSE06": 537.91, "PBEsol": 537.98}, {"member": "dried amorphous SiO₂, with strained, exposed Si and 1.4 free OH per nm²", "note": "1s of O in Si(OEt)4, bonded to C and Si, and to Si of the surface; its sort is unchecked against measurements", "r²SCAN": 539.84, "HSE06": 539.86, "PBEsol": 539.87}], "agreement": {"margin": 0.1, "all methods": {"on_each_member's_sign": {"agree": 3, "disagree": 0}, "on_each_pair's_order": {"agree": 3, "disagree": 0}}, "HSE06 against r²SCAN": {"on_each_member's_sign": {"agree": 3, "disagree": 0}, "on_each_pair's_order": {"agree": 3, "disagree": 0}, "mean_difference": -0.00667, "mean_absolute_difference_as_percent_of_the_mean_size": 0.0, "mean_absolute_difference_in_changes_between_members_as_percent_of_their_mean_size": 1.6}, "PBEsol against r²SCAN": {"on_each_member's_sign": {"agree": 3, "disagree": 0}, "on_each_pair's_order": {"agree": 3, "disagree": 0}, "mean_difference": 0.0467, "mean_absolute_difference_as_percent_of_the_mean_size": 0.0, "mean_absolute_difference_in_changes_between_members_as_percent_of_their_mean_size": 1.0}}}, {"quantity": "shift from free Si(OEt)4's O bonded to C and Si, in eV", "methods_and_checks": ["Plane-wave PAW DFT in VASP 6.6.1, as the difference of total energies with and without a core hole, corrected on a surface for the hole's periodic images. Each functional takes the same structure, which r²SCAN+rVV10 in our DFT code relaxed, mostly from a learned potential's proposal. Each element's binding energies are tied to one measured line, so the functionals' agreement on their size shows little, and it's their changes between members that test them. The runs have a frozen core, and on our test molecules r²SCAN's 2p shifts of Al, Si, P and S were on average 6 to 7% larger than all-electron PySCF's, by up to 0.6 eV, and some metals' were off by as large a share or more. A small shift whose initial- and final-state parts nearly cancel can be off by a larger one. A member with unlike atoms of an element gives the sort that its note names. Unless the quantity names an element, that atom can be of another element from one member to the next, as the one that binds comes first. Outside metals each face has its own zero, its vacuum level, so a change of binding energy between faces includes that of their potentials, and spectra wouldn't show it as it stands. Members can differ in their site and coverage, and their own records have the known errors."], "members": [{"member": "amorphous SiO₂ with 4.1 Si–CH₃ per nm²", "note": "1s of O in Si(OEt)4 (which has no bond to the surface), bonded to C and Si; counted from free Si(OEt)4's O bonded to C and Si; its sort is unchecked against measurements", "r²SCAN": -0.8, "HSE06": -0.81, "PBEsol": -0.85}, {"member": "amorphous SiO₂ with 4.1 OH per nm²", "note": "1s of O in Si(OEt)4 (which has no bond to the surface), bonded to C and Si; counted from free Si(OEt)4's O bonded to C and Si; its sort is unchecked against measurements", "r²SCAN": 0.37, "HSE06": 0.36, "PBEsol": 0.32}, {"member": "dried amorphous SiO₂, with strained, exposed Si and 1.4 free OH per nm²", "note": "1s of O in Si(OEt)4, bonded to C and Si, and to Si of the surface; counted from free Si(OEt)4's O bonded to C and Si; its sort is unchecked against measurements", "r²SCAN": 2.28, "HSE06": 2.32, "PBEsol": 2.2}], "agreement": {"margin": 0.1, "all methods": {"on_each_member's_sign": {"agree": 3, "disagree": 0}, "on_each_pair's_order": {"agree": 3, "disagree": 0}}, "HSE06 against r²SCAN": {"on_each_member's_sign": {"agree": 3, "disagree": 0}, "on_each_pair's_order": {"agree": 3, "disagree": 0}, "mean_difference": 0.00667, "mean_absolute_difference_as_percent_of_the_mean_size": 1.7, "mean_absolute_difference_in_changes_between_members_as_percent_of_their_mean_size": 1.6}, "PBEsol against r²SCAN": {"on_each_member's_sign": {"agree": 3, "disagree": 0}, "on_each_pair's_order": {"agree": 3, "disagree": 0}, "mean_difference": -0.06, "mean_absolute_difference_as_percent_of_the_mean_size": 5.2, "mean_absolute_difference_in_changes_between_members_as_percent_of_their_mean_size": 1.0}}}, {"quantity": "C 1s binding energy from the clean face's vacuum level, in eV", "methods_and_checks": ["Plane-wave PAW DFT in VASP 6.6.1, as the difference of total energies with and without a core hole, corrected on a surface for the hole's periodic images. Each functional takes the same structure, which r²SCAN+rVV10 in our DFT code relaxed, mostly from a learned potential's proposal. Each element's binding energies are tied to one measured line, so the functionals' agreement on their size shows little, and it's their changes between members that test them. The runs have a frozen core, and on our test molecules r²SCAN's 2p shifts of Al, Si, P and S were on average 6 to 7% larger than all-electron PySCF's, by up to 0.6 eV, and some metals' were off by as large a share or more. A small shift whose initial- and final-state parts nearly cancel can be off by a larger one. A member with unlike atoms of an element gives the sort that its note names. Unless the quantity names an element, that atom can be of another element from one member to the next, as the one that binds comes first. Outside metals each face has its own zero, its vacuum level, so a change of binding energy between faces includes that of their potentials, and spectra wouldn't show it as it stands. Members can differ in their site and coverage, and their own records have the known errors."], "members": [{"member": "amorphous SiO₂ with 4.1 Si–CH₃ per nm²", "note": "1s of C in Si(OEt)4 (which has no bond to the surface), bonded to 2 H, O and C; its sort is unchecked against measurements", "r²SCAN": 290.98, "HSE06": 291.02, "PBEsol": 290.92}, {"member": "amorphous SiO₂ with 4.1 OH per nm²", "note": "1s of C in Si(OEt)4 (which has no bond to the surface), bonded to 2 H, O and C; its sort is unchecked against measurements", "r²SCAN": 292.21, "HSE06": 292.26, "PBEsol": 292.16}, {"member": "dried amorphous SiO₂, with strained, exposed Si and 1.4 free OH per nm²", "note": "1s of C in Si(OEt)4, bonded to 2 H, O and C; its sort is unchecked against measurements", "r²SCAN": 292.39, "HSE06": 292.45, "PBEsol": 292.3}], "agreement": {"margin": 0.1, "all methods": {"on_each_member's_sign": {"agree": 3, "disagree": 0}, "on_each_pair's_order": {"agree": 3, "disagree": 0}}, "HSE06 against r²SCAN": {"on_each_member's_sign": {"agree": 3, "disagree": 0}, "on_each_pair's_order": {"agree": 3, "disagree": 0}, "mean_difference": 0.05, "mean_absolute_difference_as_percent_of_the_mean_size": 0.0, "mean_absolute_difference_in_changes_between_members_as_percent_of_their_mean_size": 1.4}, "PBEsol against r²SCAN": {"on_each_member's_sign": {"agree": 3, "disagree": 0}, "on_each_pair's_order": {"agree": 3, "disagree": 0}, "mean_difference": -0.0667, "mean_absolute_difference_as_percent_of_the_mean_size": 0.0, "mean_absolute_difference_in_changes_between_members_as_percent_of_their_mean_size": 2.8}}}, {"quantity": "shift from free Si(OEt)4's C bonded to 2 H, O and C, in eV", "methods_and_checks": ["Plane-wave PAW DFT in VASP 6.6.1, as the difference of total energies with and without a core hole, corrected on a surface for the hole's periodic images. Each functional takes the same structure, which r²SCAN+rVV10 in our DFT code relaxed, mostly from a learned potential's proposal. Each element's binding energies are tied to one measured line, so the functionals' agreement on their size shows little, and it's their changes between members that test them. The runs have a frozen core, and on our test molecules r²SCAN's 2p shifts of Al, Si, P and S were on average 6 to 7% larger than all-electron PySCF's, by up to 0.6 eV, and some metals' were off by as large a share or more. A small shift whose initial- and final-state parts nearly cancel can be off by a larger one. A member with unlike atoms of an element gives the sort that its note names. Unless the quantity names an element, that atom can be of another element from one member to the next, as the one that binds comes first. Outside metals each face has its own zero, its vacuum level, so a change of binding energy between faces includes that of their potentials, and spectra wouldn't show it as it stands. Members can differ in their site and coverage, and their own records have the known errors."], "members": [{"member": "amorphous SiO₂ with 4.1 Si–CH₃ per nm²", "note": "1s of C in Si(OEt)4 (which has no bond to the surface), bonded to 2 H, O and C; counted from free Si(OEt)4's C bonded to 2 H, O and C; its sort is unchecked against measurements", "r²SCAN": -1.02, "HSE06": -1.02, "PBEsol": -1.07}, {"member": "amorphous SiO₂ with 4.1 OH per nm²", "note": "1s of C in Si(OEt)4 (which has no bond to the surface), bonded to 2 H, O and C; counted from free Si(OEt)4's C bonded to 2 H, O and C; its sort is unchecked against measurements", "r²SCAN": 0.22, "HSE06": 0.22, "PBEsol": 0.17}, {"member": "dried amorphous SiO₂, with strained, exposed Si and 1.4 free OH per nm²", "note": "1s of C in Si(OEt)4, bonded to 2 H, O and C; counted from free Si(OEt)4's C bonded to 2 H, O and C; its sort is unchecked against measurements", "r²SCAN": 0.39, "HSE06": 0.41, "PBEsol": 0.31}], "agreement": {"margin": 0.1, "all methods": {"on_each_member's_sign": {"agree": 3, "disagree": 0}, "on_each_pair's_order": {"agree": 3, "disagree": 0}}, "HSE06 against r²SCAN": {"on_each_member's_sign": {"agree": 3, "disagree": 0}, "on_each_pair's_order": {"agree": 3, "disagree": 0}, "mean_difference": 0.00667, "mean_absolute_difference_as_percent_of_the_mean_size": 1.2, "mean_absolute_difference_in_changes_between_members_as_percent_of_their_mean_size": 1.4}, "PBEsol against r²SCAN": {"on_each_member's_sign": {"agree": 3, "disagree": 0}, "on_each_pair's_order": {"agree": 3, "disagree": 0}, "mean_difference": -0.06, "mean_absolute_difference_as_percent_of_the_mean_size": 11.0, "mean_absolute_difference_in_changes_between_members_as_percent_of_their_mean_size": 2.1}}}, {"quantity": "shift from free Si(OEt)4's C bonded to 3 H and C, in eV", "methods_and_checks": ["Plane-wave PAW DFT in VASP 6.6.1, as the difference of total energies with and without a core hole, corrected on a surface for the hole's periodic images. Each functional takes the same structure, which r²SCAN+rVV10 in our DFT code relaxed, mostly from a learned potential's proposal. Each element's binding energies are tied to one measured line, so the functionals' agreement on their size shows little, and it's their changes between members that test them. The runs have a frozen core, and on our test molecules r²SCAN's 2p shifts of Al, Si, P and S were on average 6 to 7% larger than all-electron PySCF's, by up to 0.6 eV, and some metals' were off by as large a share or more. A small shift whose initial- and final-state parts nearly cancel can be off by a larger one. A member with unlike atoms of an element gives the sort that its note names. Unless the quantity names an element, that atom can be of another element from one member to the next, as the one that binds comes first. Outside metals each face has its own zero, its vacuum level, so a change of binding energy between faces includes that of their potentials, and spectra wouldn't show it as it stands. Members can differ in their site and coverage, and their own records have the known errors."], "members": [{"member": "amorphous SiO₂ with 4.1 Si–CH₃ per nm²", "note": "1s of C in Si(OEt)4 (which has no bond to the surface), bonded to 3 H and C; counted from free Si(OEt)4's C bonded to 3 H and C; its sort is unchecked against measurements", "r²SCAN": -1.12, "HSE06": -1.12, "PBEsol": -1.17}, {"member": "amorphous SiO₂ with 4.1 OH per nm²", "note": "1s of C in Si(OEt)4 (which has no bond to the surface), bonded to 3 H and C; counted from free Si(OEt)4's C bonded to 3 H and C; its sort is unchecked against measurements", "r²SCAN": -0.01, "HSE06": -0.01, "PBEsol": -0.04}, {"member": "dried amorphous SiO₂, with strained, exposed Si and 1.4 free OH per nm²", "note": "1s of C in Si(OEt)4, bonded to 3 H and C; counted from free Si(OEt)4's C bonded to 3 H and C; its sort is unchecked against measurements", "r²SCAN": 0.56, "HSE06": 0.57, "PBEsol": 0.5}], "agreement": {"margin": 0.1, "all methods": {"on_each_member's_sign": {"agree": 2, "disagree": 0, "too_close_to_tell": 1}, "on_each_pair's_order": {"agree": 3, "disagree": 0}}, "HSE06 against r²SCAN": {"on_each_member's_sign": {"agree": 2, "disagree": 0, "too_close_to_tell": 1}, "on_each_pair's_order": {"agree": 3, "disagree": 0}, "mean_difference": 0.00333, "mean_absolute_difference_as_percent_of_the_mean_size": 0.6, "mean_absolute_difference_in_changes_between_members_as_percent_of_their_mean_size": 0.6}, "PBEsol against r²SCAN": {"on_each_member's_sign": {"agree": 2, "disagree": 0, "too_close_to_tell": 1}, "on_each_pair's_order": {"agree": 3, "disagree": 0}, "mean_difference": -0.0467, "mean_absolute_difference_as_percent_of_the_mean_size": 8.3, "mean_absolute_difference_in_changes_between_members_as_percent_of_their_mean_size": 1.8}}}]}